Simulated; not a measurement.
{"series": "H₂ splitting across La–O in amorphous films", "what_changes": "the film", "about": "These values are gathered from the members' own records, and the series may have further members that aren't given here. A pair of members is compared in the methods that have both. The methods disagree on it if two put it in opposite orders, each by more than any stated margin, and it's otherwise too close to tell if one is within that margin. Signs are counted likewise. A percentage is null where the mean size is within the margin. Agreement between methods doesn't show that they're right.", "quantities": [{"quantity": "the lowest top over the free gas, in eV", "methods_and_checks": ["Plane-wave PAW DFT in VASP 6.6.1, at Γ, in periodic amorphous cells with no surface, which a learned potential quenched or annealed and DFT relaxed. The learned potential PET-MAD searched the bonds, and r²SCAN+rVV10 repeated a few. The other methods are single points at its structures. A molecule H–Y splits across a bond M–X, to give M–Y and X–H. It reacts, with no second one to help it, and energies have no zero-point term. A top is a path's highest saddle, and its barrier counts from the lowest minimum found before it, inside the film. A lowest value is among the few bonds that DFT repeated, and a typical one is a mean over about three near the potential's median. Energies over the free gas include the strain of making room in a cell of fixed volume, which a surface would spare, and which can outweigh the bonds' own energies in a dense film or for a large molecule. At a metal, Y usually ends among several cations, of which M is only one and needn't be the nearest, so a film's different bonds can give much the same products. In a silicate X may have no second Si, so that the reaction there cuts no bridge between two Si. These reactions missed our thin check against measurements: the lowest energies of reaction were about 1.1 eV (530%) too low, the measured ones lay between our lowest and typical ones, and one of three orders was wrong. In small molecules all four functionals put such tops about 0.2 eV (15%) under CCSD(T)'s, so their agreement doesn't bound the error. A typical value is also unsure by about 0.2 eV (11 to 27%), from the choice of bonds. In films with a metal, a harder search moved values by up to 0.4 eV (about half their size), and a large molecule's typical ones by far more."], "members": [{"member": "amorphous LaAlO₃", "note": "M and X stay bonded.", "r²SCAN+rVV10": 0.28, "r²SCAN": 0.4, "rev-vdW-DF2": 0.36, "PBE0-D3(BJ)": 0.22}, {"member": "amorphous La₂O₃", "note": "Of the 5 bonds studied, the molecule gives products that would hardly last at 1 and falls apart from a start with the bond already open at 1. The lowest start from which it falls apart lies about 1.0 eV over the free gas, in r²SCAN+rVV10. M and X stay bonded.", "r²SCAN+rVV10": 0.11, "r²SCAN": 0.23, "rev-vdW-DF2": 0.18, "PBE0-D3(BJ)": 0.05}, {"member": "amorphous La₂Si₂O₇", "note": "M and X stay bonded.", "r²SCAN+rVV10": 0.34, "r²SCAN": 0.47, "rev-vdW-DF2": 0.42, "PBE0-D3(BJ)": 0.33}], "agreement": {"margin": 0.1, "all methods": {"on_each_member's_sign": {"agree": 2, "disagree": 0, "too_close_to_tell": 1}, "on_each_pair's_order": {"agree": 2, "disagree": 0, "too_close_to_tell": 1}}, "r²SCAN against r²SCAN+rVV10": {"on_each_member's_sign": {"agree": 3, "disagree": 0}, "on_each_pair's_order": {"agree": 2, "disagree": 0, "too_close_to_tell": 1}, "mean_difference": 0.123, "mean_absolute_difference_as_percent_of_the_mean_size": 50.7, "mean_absolute_difference_in_changes_between_members_as_percent_of_their_mean_size": 4.3}, "rev-vdW-DF2 against r²SCAN+rVV10": {"on_each_member's_sign": {"agree": 3, "disagree": 0}, "on_each_pair's_order": {"agree": 2, "disagree": 0, "too_close_to_tell": 1}, "mean_difference": 0.0767, "mean_absolute_difference_as_percent_of_the_mean_size": 31.5, "mean_absolute_difference_in_changes_between_members_as_percent_of_their_mean_size": 4.3}, "PBE0-D3(BJ) against r²SCAN+rVV10": {"on_each_member's_sign": {"agree": 2, "disagree": 0, "too_close_to_tell": 1}, "on_each_pair's_order": {"agree": 2, "disagree": 0, "too_close_to_tell": 1}, "mean_difference": -0.0433, "mean_absolute_difference_as_percent_of_the_mean_size": 17.8, "mean_absolute_difference_in_changes_between_members_as_percent_of_their_mean_size": 21.7}}}, {"quantity": "the barrier at the bond with the lowest top, in eV", "methods_and_checks": ["Plane-wave PAW DFT in VASP 6.6.1, at Γ, in periodic amorphous cells with no surface, which a learned potential quenched or annealed and DFT relaxed. The learned potential PET-MAD searched the bonds, and r²SCAN+rVV10 repeated a few. The other methods are single points at its structures. A molecule H–Y splits across a bond M–X, to give M–Y and X–H. It reacts, with no second one to help it, and energies have no zero-point term. A top is a path's highest saddle, and its barrier counts from the lowest minimum found before it, inside the film. A lowest value is among the few bonds that DFT repeated, and a typical one is a mean over about three near the potential's median. Energies over the free gas include the strain of making room in a cell of fixed volume, which a surface would spare, and which can outweigh the bonds' own energies in a dense film or for a large molecule. At a metal, Y usually ends among several cations, of which M is only one and needn't be the nearest, so a film's different bonds can give much the same products. In a silicate X may have no second Si, so that the reaction there cuts no bridge between two Si. These reactions missed our thin check against measurements: the lowest energies of reaction were about 1.1 eV (530%) too low, the measured ones lay between our lowest and typical ones, and one of three orders was wrong. In small molecules all four functionals put such tops about 0.2 eV (15%) under CCSD(T)'s, so their agreement doesn't bound the error. A typical value is also unsure by about 0.2 eV (11 to 27%), from the choice of bonds. In films with a metal, a harder search moved values by up to 0.4 eV (about half their size), and a large molecule's typical ones by far more."], "members": [{"member": "amorphous LaAlO₃", "note": "M and X stay bonded.", "r²SCAN+rVV10": 0.3, "r²SCAN": 0.3, "rev-vdW-DF2": 0.33, "PBE0-D3(BJ)": 0.29}, {"member": "amorphous La₂O₃", "note": "Of the 5 bonds studied, the molecule gives products that would hardly last at 1 and falls apart from a start with the bond already open at 1. M and X stay bonded.", "r²SCAN+rVV10": 0.1, "r²SCAN": 0.1, "rev-vdW-DF2": 0.12, "PBE0-D3(BJ)": 0.11}, {"member": "amorphous La₂Si₂O₇", "note": "M and X stay bonded.", "r²SCAN+rVV10": 0.32, "r²SCAN": 0.34, "rev-vdW-DF2": 0.34, "PBE0-D3(BJ)": 0.35}], "agreement": {"margin": 0.1, "all methods": {"on_each_member's_sign": {"agree": 2, "disagree": 0, "too_close_to_tell": 1}, "on_each_pair's_order": {"agree": 2, "disagree": 0, "too_close_to_tell": 1}}, "r²SCAN against r²SCAN+rVV10": {"on_each_member's_sign": {"agree": 2, "disagree": 0, "too_close_to_tell": 1}, "on_each_pair's_order": {"agree": 2, "disagree": 0, "too_close_to_tell": 1}, "mean_difference": 0.00667, "mean_absolute_difference_as_percent_of_the_mean_size": 2.8, "mean_absolute_difference_in_changes_between_members_as_percent_of_their_mean_size": 9.1}, "rev-vdW-DF2 against r²SCAN+rVV10": {"on_each_member's_sign": {"agree": 2, "disagree": 0, "too_close_to_tell": 1}, "on_each_pair's_order": {"agree": 2, "disagree": 0, "too_close_to_tell": 1}, "mean_difference": 0.0233, "mean_absolute_difference_as_percent_of_the_mean_size": 9.7, "mean_absolute_difference_in_changes_between_members_as_percent_of_their_mean_size": 4.5}, "PBE0-D3(BJ) against r²SCAN+rVV10": {"on_each_member's_sign": {"agree": 2, "disagree": 0, "too_close_to_tell": 1}, "on_each_pair's_order": {"agree": 2, "disagree": 0, "too_close_to_tell": 1}, "mean_difference": 0.01, "mean_absolute_difference_as_percent_of_the_mean_size": 6.9, "mean_absolute_difference_in_changes_between_members_as_percent_of_their_mean_size": 18.2}}}, {"quantity": "the lowest energy of reaction, in eV", "methods_and_checks": ["Plane-wave PAW DFT in VASP 6.6.1, at Γ, in periodic amorphous cells with no surface, which a learned potential quenched or annealed and DFT relaxed. The learned potential PET-MAD searched the bonds, and r²SCAN+rVV10 repeated a few. The other methods are single points at its structures. A molecule H–Y splits across a bond M–X, to give M–Y and X–H. It reacts, with no second one to help it, and energies have no zero-point term. A top is a path's highest saddle, and its barrier counts from the lowest minimum found before it, inside the film. A lowest value is among the few bonds that DFT repeated, and a typical one is a mean over about three near the potential's median. Energies over the free gas include the strain of making room in a cell of fixed volume, which a surface would spare, and which can outweigh the bonds' own energies in a dense film or for a large molecule. At a metal, Y usually ends among several cations, of which M is only one and needn't be the nearest, so a film's different bonds can give much the same products. In a silicate X may have no second Si, so that the reaction there cuts no bridge between two Si. These reactions missed our thin check against measurements: the lowest energies of reaction were about 1.1 eV (530%) too low, the measured ones lay between our lowest and typical ones, and one of three orders was wrong. In small molecules all four functionals put such tops about 0.2 eV (15%) under CCSD(T)'s, so their agreement doesn't bound the error. A typical value is also unsure by about 0.2 eV (11 to 27%), from the choice of bonds. In films with a metal, a harder search moved values by up to 0.4 eV (about half their size), and a large molecule's typical ones by far more."], "members": [{"member": "amorphous LaAlO₃", "note": "M and X stay bonded.", "r²SCAN+rVV10": -0.21, "r²SCAN": -0.09, "rev-vdW-DF2": -0.03, "PBE0-D3(BJ)": -0.43}, {"member": "amorphous La₂Hf₂O₇", "note": "M and X stay bonded.", "r²SCAN+rVV10": -0.54, "r²SCAN": -0.41, "rev-vdW-DF2": -0.38, "PBE0-D3(BJ)": -0.71}, {"member": "amorphous La₂O₃", "note": "M and X stay bonded.", "r²SCAN+rVV10": -0.83, "r²SCAN": -0.7, "rev-vdW-DF2": -0.68, "PBE0-D3(BJ)": -1.05}, {"member": "amorphous La₂Si₂O₇", "note": "M and X stay bonded.", "r²SCAN+rVV10": -0.24, "r²SCAN": -0.09, "rev-vdW-DF2": -0.13, "PBE0-D3(BJ)": -0.31}], "agreement": {"margin": 0.1, "all methods": {"on_each_member's_sign": {"agree": 2, "disagree": 0, "too_close_to_tell": 2}, "on_each_pair's_order": {"agree": 5, "disagree": 0, "too_close_to_tell": 1}}, "r²SCAN against r²SCAN+rVV10": {"on_each_member's_sign": {"agree": 2, "disagree": 0, "too_close_to_tell": 2}, "on_each_pair's_order": {"agree": 5, "disagree": 0, "too_close_to_tell": 1}, "mean_difference": 0.133, "mean_absolute_difference_as_percent_of_the_mean_size": 29.1, "mean_absolute_difference_in_changes_between_members_as_percent_of_their_mean_size": 4.2}, "rev-vdW-DF2 against r²SCAN+rVV10": {"on_each_member's_sign": {"agree": 3, "disagree": 0, "too_close_to_tell": 1}, "on_each_pair's_order": {"agree": 5, "disagree": 0, "too_close_to_tell": 1}, "mean_difference": 0.15, "mean_absolute_difference_as_percent_of_the_mean_size": 33.0, "mean_absolute_difference_in_changes_between_members_as_percent_of_their_mean_size": 10.2}, "PBE0-D3(BJ) against r²SCAN+rVV10": {"on_each_member's_sign": {"agree": 4, "disagree": 0}, "on_each_pair's_order": {"agree": 5, "disagree": 0, "too_close_to_tell": 1}, "mean_difference": -0.17, "mean_absolute_difference_as_percent_of_the_mean_size": 37.4, "mean_absolute_difference_in_changes_between_members_as_percent_of_their_mean_size": 23.1}}}, {"quantity": "a typical top over the free gas, in eV", "methods_and_checks": ["Plane-wave PAW DFT in VASP 6.6.1, at Γ, in periodic amorphous cells with no surface, which a learned potential quenched or annealed and DFT relaxed. The learned potential PET-MAD searched the bonds, and r²SCAN+rVV10 repeated a few. The other methods are single points at its structures. A molecule H–Y splits across a bond M–X, to give M–Y and X–H. It reacts, with no second one to help it, and energies have no zero-point term. A top is a path's highest saddle, and its barrier counts from the lowest minimum found before it, inside the film. A lowest value is among the few bonds that DFT repeated, and a typical one is a mean over about three near the potential's median. Energies over the free gas include the strain of making room in a cell of fixed volume, which a surface would spare, and which can outweigh the bonds' own energies in a dense film or for a large molecule. At a metal, Y usually ends among several cations, of which M is only one and needn't be the nearest, so a film's different bonds can give much the same products. In a silicate X may have no second Si, so that the reaction there cuts no bridge between two Si. These reactions missed our thin check against measurements: the lowest energies of reaction were about 1.1 eV (530%) too low, the measured ones lay between our lowest and typical ones, and one of three orders was wrong. In small molecules all four functionals put such tops about 0.2 eV (15%) under CCSD(T)'s, so their agreement doesn't bound the error. A typical value is also unsure by about 0.2 eV (11 to 27%), from the choice of bonds. In films with a metal, a harder search moved values by up to 0.4 eV (about half their size), and a large molecule's typical ones by far more."], "members": [{"member": "amorphous LaAlO₃", "note": "It's over 3 bonds. M and X stay bonded at 2 of them. A doubt at one of them: With the gas taken from the path's start, the film relaxes to a form 0.69 eV over its first, so energies over the bare film may be too high by as much, and the barrier off by as much.", "r²SCAN+rVV10": 1.88, "r²SCAN": 2.02, "rev-vdW-DF2": 1.93, "PBE0-D3(BJ)": 1.79}, {"member": "amorphous La₂O₃", "note": "It's over 2 bonds. The potential found a path of this reaction's own at only 14 of 24 random bonds. Of the 3 typical bonds studied, the molecule falls apart from a start with the bond already open at 1. M and X stay bonded at 2 of them. A doubt at one of them: With the gas taken from the path's start, the film relaxes to a form 0.15 eV over its first, so energies over the bare film may be too high by as much, and the barrier off by as much. With the final settings the products lie 0.01 eV under the top, so they would hardly last, and this top doesn't count as the lowest.", "r²SCAN+rVV10": 0.87, "r²SCAN": 0.99, "rev-vdW-DF2": 0.95, "PBE0-D3(BJ)": 0.76}, {"member": "amorphous La₂Si₂O₇", "note": "It's over 3 bonds. The potential found a path of this reaction's own at only 11 of 24 random bonds. M and X stay bonded at 2 of them.", "r²SCAN+rVV10": 1.95, "r²SCAN": 2.08, "rev-vdW-DF2": 2.03, "PBE0-D3(BJ)": 1.83}], "agreement": {"margin": 0.1, "all methods": {"on_each_member's_sign": {"agree": 3, "disagree": 0}, "on_each_pair's_order": {"agree": 2, "disagree": 0, "too_close_to_tell": 1}}, "r²SCAN against r²SCAN+rVV10": {"on_each_member's_sign": {"agree": 3, "disagree": 0}, "on_each_pair's_order": {"agree": 2, "disagree": 0, "too_close_to_tell": 1}, "mean_difference": 0.13, "mean_absolute_difference_as_percent_of_the_mean_size": 8.3, "mean_absolute_difference_in_changes_between_members_as_percent_of_their_mean_size": 1.9}, "rev-vdW-DF2 against r²SCAN+rVV10": {"on_each_member's_sign": {"agree": 3, "disagree": 0}, "on_each_pair's_order": {"agree": 2, "disagree": 0, "too_close_to_tell": 1}, "mean_difference": 0.07, "mean_absolute_difference_as_percent_of_the_mean_size": 4.5, "mean_absolute_difference_in_changes_between_members_as_percent_of_their_mean_size": 2.8}, "PBE0-D3(BJ) against r²SCAN+rVV10": {"on_each_member's_sign": {"agree": 3, "disagree": 0}, "on_each_pair's_order": {"agree": 2, "disagree": 0, "too_close_to_tell": 1}, "mean_difference": -0.107, "mean_absolute_difference_as_percent_of_the_mean_size": 6.8, "mean_absolute_difference_in_changes_between_members_as_percent_of_their_mean_size": 2.8}}}, {"quantity": "a typical energy of reaction, in eV", "methods_and_checks": ["Plane-wave PAW DFT in VASP 6.6.1, at Γ, in periodic amorphous cells with no surface, which a learned potential quenched or annealed and DFT relaxed. The learned potential PET-MAD searched the bonds, and r²SCAN+rVV10 repeated a few. The other methods are single points at its structures. A molecule H–Y splits across a bond M–X, to give M–Y and X–H. It reacts, with no second one to help it, and energies have no zero-point term. A top is a path's highest saddle, and its barrier counts from the lowest minimum found before it, inside the film. A lowest value is among the few bonds that DFT repeated, and a typical one is a mean over about three near the potential's median. Energies over the free gas include the strain of making room in a cell of fixed volume, which a surface would spare, and which can outweigh the bonds' own energies in a dense film or for a large molecule. At a metal, Y usually ends among several cations, of which M is only one and needn't be the nearest, so a film's different bonds can give much the same products. In a silicate X may have no second Si, so that the reaction there cuts no bridge between two Si. These reactions missed our thin check against measurements: the lowest energies of reaction were about 1.1 eV (530%) too low, the measured ones lay between our lowest and typical ones, and one of three orders was wrong. In small molecules all four functionals put such tops about 0.2 eV (15%) under CCSD(T)'s, so their agreement doesn't bound the error. A typical value is also unsure by about 0.2 eV (11 to 27%), from the choice of bonds. In films with a metal, a harder search moved values by up to 0.4 eV (about half their size), and a large molecule's typical ones by far more."], "members": [{"member": "amorphous LaAlO₃", "note": "It's over 3 bonds. M and X stay bonded at 2 of them. A doubt at one of them: With the gas taken from the path's start, the film relaxes to a form 0.69 eV over its first, so energies over the bare film may be too high by as much, and the barrier off by as much.", "r²SCAN+rVV10": 1.48, "r²SCAN": 1.62, "rev-vdW-DF2": 1.53, "PBE0-D3(BJ)": 1.38}, {"member": "amorphous La₂O₃", "note": "It's over 3 bonds. The potential found a path of this reaction's own at only 14 of 24 random bonds. M and X stay bonded at 2 of them. A doubt at one of them: With the gas taken from the path's start, the film relaxes to a form 0.15 eV over its first, so energies over the bare film may be too high by as much, and the barrier off by as much. With the final settings the products lie 0.01 eV under the top, so they would hardly last, and this top doesn't count as the lowest.", "r²SCAN+rVV10": 0.6, "r²SCAN": 0.71, "rev-vdW-DF2": 0.71, "PBE0-D3(BJ)": 0.36}, {"member": "amorphous La₂Si₂O₇", "note": "It's over 3 bonds. The potential found a path of this reaction's own at only 11 of 24 random bonds. M and X stay bonded at 2 of them.", "r²SCAN+rVV10": 1.62, "r²SCAN": 1.74, "rev-vdW-DF2": 1.71, "PBE0-D3(BJ)": 1.49}], "agreement": {"margin": 0.1, "all methods": {"on_each_member's_sign": {"agree": 3, "disagree": 0}, "on_each_pair's_order": {"agree": 3, "disagree": 0}}, "r²SCAN against r²SCAN+rVV10": {"on_each_member's_sign": {"agree": 3, "disagree": 0}, "on_each_pair's_order": {"agree": 3, "disagree": 0}, "mean_difference": 0.123, "mean_absolute_difference_as_percent_of_the_mean_size": 10.0, "mean_absolute_difference_in_changes_between_members_as_percent_of_their_mean_size": 2.9}, "rev-vdW-DF2 against r²SCAN+rVV10": {"on_each_member's_sign": {"agree": 3, "disagree": 0}, "on_each_pair's_order": {"agree": 3, "disagree": 0}, "mean_difference": 0.0833, "mean_absolute_difference_as_percent_of_the_mean_size": 6.8, "mean_absolute_difference_in_changes_between_members_as_percent_of_their_mean_size": 5.9}, "PBE0-D3(BJ) against r²SCAN+rVV10": {"on_each_member's_sign": {"agree": 3, "disagree": 0}, "on_each_pair's_order": {"agree": 3, "disagree": 0}, "mean_difference": -0.157, "mean_absolute_difference_as_percent_of_the_mean_size": 12.7, "mean_absolute_difference_in_changes_between_members_as_percent_of_their_mean_size": 13.7}}}]}